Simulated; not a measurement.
{"material": "Hf0.5Zr0.5O2 with Mg on 3.12% of the cation sites and compensating vacancies on 1.56% of the O sites, as a (001) film at +2% biaxial strain", "series": ["Hf0.5Zr0.5O2 with 1 X on cation sites and 1 anion vacancy, in a cell of 32 formula units, as a (001) film at +2% strain: the element X changes", "Hf0.5Zr0.5O2 with 1 Mg on cation sites and 1 anion vacancy, in a cell of 32 formula units, as a (001) film: the strain changes", "Fluorite oxides with 1 Mg on cation sites and 1 anion vacancy, in a cell of 32 formula units, as a (001) film at +2% strain: the host changes", "Hf0.5Zr0.5O2 with n Mg on cation sites and n anion vacancies, in a cell of 32 formula units, as a (001) film at +2% strain: the number n changes"], "method": "Plane-wave PAW DFT in our DFT code, with static nuclei, in a neutral periodic cell of 32 formula units, Zr16Hf15MgO63. Structures were searched with the learned potential PET-MAD, which also proposed the steps, and relaxed on r²SCAN+rVV10's forces at the k-point (¼, ¼, ¼). Values in r²SCAN, PBEsol and LDA are each relaxed again in that functional, on its own lattice, and HSE06's are single points on the r²SCAN+rVV10 structures. Energies, gaps and charges are taken on four k-points that include Γ, after a search for lower electronic states, which also tries spin in the main method, and in the others if the gap is narrow. A gap is between the last filled and the first empty level there, a defect's included. The smooth cutoff is centred at 570 eV, or 510 eV in HSE06. The film is a bulk cell with no surfaces, whose plane is held at this strain from the same composition's stress-free polar phase (positive is tensile). It can stretch and shear out of that plane. The polar phase's long axis is a, its polar and spacer layers alternate along b, and its polar axis is c. Space groups are those of the pure oxides. Each phase was tested for a plateau by relaxing its atoms further, towards 0.001 eV/Å, and then its cell if they moved, and any fall of over 0.5 meV per formula unit was kept. The cations are in one fixed quasi-random arrangement. Coordinations are Hoppe's effective ones, with their weighted bond lengths. PET-MAD tried each compensating vacancy or guest anion on each site in turn, separately in each stress-free phase. The search for the tetragonal phase leans against forms in which Hf and Zr lose their eighth bond, and of two searches for a sevenfold phase, one that keeps it whole is preferred to one that half collapses. Each rival phase is clamped to the same plane, in the lowest of the orientations that fit it best. The polar phase has the film's named orientation, and is listed again in its own lowest one, which is the fair match for its rivals. Lattices are in the first one's axes. The orientations that are tried follow the pure phase's shape and symmetry, so with dopants or vacancies an untried one can lie lower. The other methods keep the main one's orientations, which needn't be their lowest, as the functionals differ in how far they favour a denser one. A phase that wasn't found may last in an orientation that fits less well. Two cells' levels are lined up by the mean electrostatic potential at their O atoms. There is no vibrational, surface or interface energy.", "known_errors": ["The checks against measurements give mean differences, for r²SCAN+rVV10 unless another method is named. Our marks were set beforehand. A value's is in brackets, and changes between compositions or stresses have to be within 50% of their size, with 80% going the right way.", "The polar phase's lattice constants, against measured ones of HfO2 with Ce, Y or Zr and of ZrO2: 0.6% off on 16 values (mark 1%). This met our marks.", "The HSE06 gap, against a film of Hf0.5Zr0.5O2: 6% too high on 1 value (mark 10%). This met our marks.", "The tetragonal phase's energy over the monoclinic's at 0 K, against the heats of that change in hot HfO2 and ZrO2: 28% too high on 2 values (mark 30%); the change is 98% off. This missed our marks.", "Whether the dopants with which one lab found a high remanent polarisation (Y, La, Sr, Ba, Nd, Sm and Er) favour polar over monoclinic HfO2, at 6.25%, more than those with a low one (Al, Ga, In, Mg, Co and Ni): 42 of 42 pairs go the right way. This met our marks. The order within either group wasn't tested.", "Which way HfO2's phases move with more Y, Sr, Ba, Mg or Ce, against experiment: 5 of 6 go the right way. This met our marks. The wrong one is Mg's.", "Other dopants weren't checked, nor the effects of vacancies or strain.", "VASP's r²SCAN+rVV10 differs by 6% on 23 energies (of 36 meV per formula unit on average).", "In undoped crystals, on 33 energies (of 47 meV per formula unit on average), the differences from the RPA are 6% for r²SCAN+rVV10, 33% for r²SCAN, 13% for PBEsol, 35% for LDA and 50% for HSE06.", "A doped cell's stress-free phases are searched twice, the second time harder. So a lower form may remain.", "Another quasi-random arrangement of the dopants changed 84 energies between phases by 24% on average, and 28 meV per formula unit at most."], "energy_over_the_polar_phase_meV_per_formula_unit": {"monoclinic (P2₁/c)": {"r²SCAN+rVV10": -69.4, "r²SCAN": -85.1, "PBEsol": -85.1, "LDA": -74.6, "HSE06": -94.7, "methods_agree_on_the_sign": "yes"}, "antipolar orthorhombic (Pbca)": {"r²SCAN+rVV10": -23.7, "r²SCAN": -17.2, "PBEsol": -20.8, "LDA": -24.8, "HSE06": -12.5, "methods_agree_on_the_sign": "yes"}, "best-oriented polar": {"r²SCAN+rVV10": -14.5, "r²SCAN": -14.3, "PBEsol": -13.4, "LDA": -13.3, "HSE06": -13.0, "methods_agree_on_the_sign": "yes"}}, "lowest_of_these": {"r²SCAN+rVV10": "monoclinic", "r²SCAN": "monoclinic", "PBEsol": "monoclinic", "LDA": "monoclinic", "HSE06": "monoclinic"}, "changes": {"from": "Hf0.5Zr0.5O2 with Mg on 3.12% of the cation sites and compensating vacancies on 1.56% of the O sites, as a (001) film at 0% biaxial strain", "the monoclinic (P2₁/c) phase's energy over that of the polar phase in the film's named orientation, in meV per formula unit": {"r²SCAN+rVV10": -37.0, "r²SCAN": -39.2, "PBEsol": -37.1, "LDA": -37.6, "HSE06": -40.4, "methods_agree_on_the_sign": "yes"}, "the antipolar orthorhombic (Pbca) phase's energy over that of the polar phase in the film's named orientation, in meV per formula unit": {"r²SCAN+rVV10": -11.7, "r²SCAN": -8.8, "PBEsol": -11.2, "LDA": -13.5, "HSE06": -5.7, "methods_agree_on_the_sign": "yes"}, "the best-oriented polar phase's energy over that of the polar phase in the film's named orientation, in meV per formula unit": {"r²SCAN+rVV10": -14.5, "r²SCAN": -14.3, "PBEsol": -13.4, "LDA": -13.3, "HSE06": -13.0, "methods_agree_on_the_sign": "yes"}, "the polar phase's gap, in eV": {"r²SCAN+rVV10": -0.05, "r²SCAN": -0.03, "PBEsol": -0.02, "LDA": -0.05, "HSE06": -0.05, "methods_agree_on_the_sign": "too close to tell"}, "the polar phase's last filled and first empty levels, in eV": {"HSE06": [-0.03, -0.08]}}, "phases": {"polar orthorhombic (Pca2₁)": {"search": "PET-MAD relaxed 17 starts, of which 17 kept this phase, and r²SCAN+rVV10 refined 1.", "r²SCAN+rVV10": {"a_b_c_A": [5.346, 5.139, 5.018], "angles_deg": [89.9, 90.0, 90.0], "volume_per_cation_site_A3": 34.47, "by_element": {"Mg": {"coordination": 5.1, "bond_A": 2.09, "bader_charge_e": 1.77}, "Hf": {"coordination": 6.6, "bond_A": 2.139, "bader_charge_e": 2.73}, "Zr": {"coordination": 6.5, "bond_A": 2.153, "bader_charge_e": 2.69}, "O": {"coordination": 3.3, "bond_A": 2.145, "bader_charge_e": -1.36}}, "mean_anion_shifts_from_fluorite_A": {"tetragonal_along_a": 0.369, "polar_along_c": 0.248, "antipolar_along_c": 0.256}, "mean_stress_in_the_plane_GPa": 8.0, "rms_shift_from_the_pure_phase_A": 0.1}, "r²SCAN": {"a_b_c_A": [5.363, 5.15, 5.036], "angles_deg": [89.9, 89.9, 90.0]}, "PBEsol": {"a_b_c_A": [5.339, 5.134, 5.009], "angles_deg": [89.8, 90.0, 90.0]}, "LDA": {"a_b_c_A": [5.292, 5.096, 4.962], "angles_deg": [89.8, 90.0, 90.0]}, "gap_eV": {"r²SCAN+rVV10": 4.05, "r²SCAN": 4.14, "PBEsol": 3.65, "LDA": 3.6, "HSE06": 5.21}, "lowest_sites_found": [{"what": "anion vacancy", "bonded_sites": ["Hf", "Mg", "Zr"], "nearest_dopant_A": 2.1}]}, "monoclinic (P2₁/c)": {"search": "PET-MAD relaxed 20 starts, of which 20 kept this phase, and r²SCAN+rVV10 refined 2.", "r²SCAN+rVV10": {"a_b_c_A": [5.346, 5.139, 5.136], "angles_deg": [89.8, 99.7, 90.0], "volume_per_cation_site_A3": 34.77, "by_element": {"Mg": {"coordination": 5.7, "bond_A": 2.119, "bader_charge_e": 1.77}, "Hf": {"coordination": 6.6, "bond_A": 2.123, "bader_charge_e": 2.72}, "Zr": {"coordination": 6.6, "bond_A": 2.135, "bader_charge_e": 2.68}, "O": {"coordination": 3.4, "bond_A": 2.131, "bader_charge_e": -1.36}}, "mean_stress_in_the_plane_GPa": 0.0}, "r²SCAN": {"a_b_c_A": [5.363, 5.15, 5.148], "angles_deg": [89.8, 99.7, 90.0]}, "PBEsol": {"a_b_c_A": [5.339, 5.134, 5.132], "angles_deg": [89.8, 99.9, 90.0]}, "LDA": {"a_b_c_A": [5.292, 5.096, 5.092], "angles_deg": [89.8, 100.0, 90.0]}, "gap_eV": {"r²SCAN+rVV10": 4.3, "r²SCAN": 4.32, "PBEsol": 3.75, "LDA": 3.73, "HSE06": 5.4}, "last_filled_and_first_empty_levels'_shifts_from_the_polar_phase_eV": {"HSE06": [0.08, 0.26]}, "lowest_sites_found": [{"what": "anion vacancy", "bonded_sites": ["Hf", "Mg", "Zr"], "nearest_dopant_A": 2.1}]}, "antipolar orthorhombic (Pbca)": {"search": "PET-MAD relaxed 18 starts, of which 18 kept this phase, and r²SCAN+rVV10 refined 1.", "r²SCAN+rVV10": {"a_b_c_A": [5.346, 5.139, 4.94], "angles_deg": [90.0, 89.6, 90.0], "volume_per_cation_site_A3": 33.93, "by_element": {"Mg": {"coordination": 5.8, "bond_A": 2.151, "bader_charge_e": 1.77}, "Hf": {"coordination": 6.7, "bond_A": 2.139, "bader_charge_e": 2.73}, "Zr": {"coordination": 6.7, "bond_A": 2.16, "bader_charge_e": 2.69}, "O": {"coordination": 3.4, "bond_A": 2.148, "bader_charge_e": -1.36}}, "mean_stress_in_the_plane_GPa": 6.8}, "r²SCAN": {"a_b_c_A": [5.363, 5.15, 4.954], "angles_deg": [90.0, 89.6, 90.0]}, "PBEsol": {"a_b_c_A": [5.339, 5.134, 4.933], "angles_deg": [90.0, 89.6, 90.0]}, "LDA": {"a_b_c_A": [5.292, 5.096, 4.892], "angles_deg": [90.0, 89.6, 90.0]}, "gap_eV": {"r²SCAN+rVV10": 4.32, "r²SCAN": 4.37, "PBEsol": 3.83, "LDA": 3.81, "HSE06": 5.47}, "last_filled_and_first_empty_levels'_shifts_from_the_polar_phase_eV": {"HSE06": [-0.1, 0.16]}, "lowest_sites_found": [{"what": "anion vacancy", "bonded_sites": ["Hf", "Hf", "Mg"], "nearest_dopant_A": 2.0}]}, "tetragonal (P4₂/nmc)": {"search": "PET-MAD relaxed 1 start, of which 0 kept this phase, and r²SCAN+rVV10 refined 1.", "not_found": "In r²SCAN+rVV10 it relaxed to a structure nearer to the monoclinic phase. It ended 0.09 Å rms from the pure monoclinic phase, with 0 atoms over 0.7 Å from its sites, and 9% of the way to the tetragonal phase. That end lies at -69.6 meV per formula unit from the polar phase."}, "non-polar orthorhombic (Pbcn)": {"search": "PET-MAD relaxed 2 starts, of which 0 kept this phase, and r²SCAN+rVV10 refined 1.", "not_found": "In r²SCAN+rVV10 it relaxed to a structure nearer to the polar phase. It ended 0.09 Å rms from the pure polar phase, with 0 atoms over 0.7 Å from its sites, and 7% of the way to another variant of it. That end lies at -13.3 meV per formula unit from the polar phase."}, "best-oriented polar": {"search": "PET-MAD relaxed 18 starts, of which 18 kept this phase, and r²SCAN+rVV10 refined 2.", "r²SCAN+rVV10": {"a_b_c_A": [5.346, 5.139, 4.982], "angles_deg": [89.8, 89.7, 90.0], "volume_per_cation_site_A3": 34.22, "by_element": {"Mg": {"coordination": 5.1, "bond_A": 2.096, "bader_charge_e": 1.77}, "Hf": {"coordination": 6.6, "bond_A": 2.135, "bader_charge_e": 2.73}, "Zr": {"coordination": 6.5, "bond_A": 2.15, "bader_charge_e": 2.69}, "O": {"coordination": 3.3, "bond_A": 2.141, "bader_charge_e": -1.36}}, "mean_stress_in_the_plane_GPa": 5.8}, "r²SCAN": {"a_b_c_A": [5.363, 5.15, 4.998], "angles_deg": [89.9, 89.7, 90.0]}, "PBEsol": {"a_b_c_A": [5.339, 5.134, 4.975], "angles_deg": [89.8, 89.7, 90.0]}, "LDA": {"a_b_c_A": [5.292, 5.096, 4.932], "angles_deg": [89.8, 89.7, 90.0]}, "gap_eV": {"r²SCAN+rVV10": 4.12, "r²SCAN": 4.2, "PBEsol": 3.71, "LDA": 3.67, "HSE06": 5.28}, "last_filled_and_first_empty_levels'_shifts_from_the_polar_phase_eV": {"HSE06": [-0.02, 0.05]}}}, "r²SCAN+rVV10_structure_of_the_polar_phase": {"cell_A": [[10.692, 0.0, 0.0], [0.0, 10.278, 0.0], [0.001, 0.026, 10.037]], "fractional_positions": {"Mg": "0.0359 0.0280 0.0197", "Hf": "0.0154 0.0078 0.4983; 0.9847 0.2395 0.7514; 0.0171 0.5027 0.4958; 0.9854 0.7446 0.2498; 0.2653 0.2407 0.5006; 0.2672 0.7438 0.4998; 0.4831 0.2430 0.2510; 0.4841 0.2410 0.7484; 0.5106 0.5042 0.0022; 0.5157 0.5068 0.5019; 0.4824 0.7414 0.2507; 0.7364 0.0102 0.7471; 0.7675 0.2407 0.9983; 0.7669 0.2416 0.4988; 0.7467 0.7370 0.0098", "Zr": "0.9862 0.2402 0.2467; 0.0138 0.5103 0.0018; 0.9896 0.7338 0.7316; 0.2332 0.0060 0.2513; 0.2285 0.0077 0.7548; 0.2641 0.2430 0.9979; 0.2353 0.5088 0.2484; 0.2347 0.5050 0.7504; 0.2616 0.7472 0.9982; 0.5154 0.0094 0.9993; 0.5161 0.0097 0.4978; 0.4834 0.7436 0.7493; 0.7402 0.0100 0.2432; 0.7354 0.5028 0.2532; 0.7348 0.5053 0.7530; 0.7630 0.7440 0.4994", "O": "0.1438 0.1481 0.1320; 0.1124 0.1424 0.3785; 0.1362 0.1402 0.6252; 0.1162 0.1531 0.8760; 0.0667 0.4109 0.1769; 0.1818 0.4063 0.4271; 0.0671 0.4065 0.6750; 0.1831 0.4137 0.9304; 0.1355 0.6452 0.1240; 0.1118 0.6417 0.3741; 0.1377 0.6406 0.6213; 0.1058 0.6442 0.8721; 0.0706 0.9073 0.1860; 0.1833 0.9086 0.4325; 0.0643 0.9071 0.6756; 0.1677 0.9045 0.9250; 0.3914 0.1097 0.1242; 0.3627 0.1112 0.3744; 0.3884 0.1106 0.6232; 0.3628 0.1081 0.8738; 0.3200 0.3449 0.1770; 0.4314 0.3435 0.4284; 0.3173 0.3413 0.6772; 0.4320 0.3432 0.9234; 0.3867 0.6088 0.1248; 0.3620 0.6102 0.3750; 0.3881 0.6089 0.6236; 0.3579 0.6112 0.8748; 0.3210 0.8434 0.1758; 0.4318 0.8439 0.4255; 0.3156 0.8421 0.6775; 0.4307 0.8461 0.9251; 0.6393 0.1415 0.1222; 0.6142 0.1433 0.3721; 0.6379 0.1435 0.6230; 0.6112 0.1412 0.8727; 0.5667 0.4056 0.1773; 0.6806 0.4069 0.4295; 0.5676 0.4084 0.6794; 0.6827 0.4114 0.9309; 0.6313 0.6378 0.1308; 0.6096 0.6420 0.3783; 0.6392 0.6406 0.6287; 0.6051 0.6406 0.8807; 0.5739 0.9007 0.1708; 0.6839 0.9081 0.4226; 0.5697 0.9079 0.6750; 0.6933 0.9061 0.9233; 0.8890 0.1138 0.1192; 0.8641 0.1079 0.3725; 0.8881 0.1093 0.6205; 0.8569 0.1172 0.8660; 0.8182 0.3432 0.1748; 0.9291 0.3436 0.4241; 0.8161 0.3429 0.6744; 0.9278 0.3533 0.9198; 0.8827 0.6101 0.1226; 0.8611 0.6105 0.3739; 0.8889 0.6027 0.6216; 0.8596 0.6436 0.8734; 0.8245 0.8451 0.1642; 0.9324 0.8419 0.4268; 0.8226 0.8446 0.6781"}}, "run_times": ["one phase's search with PET-MAD, and its r²SCAN+rVV10 relaxations in our DFT code, 10 runs (95 atoms): 523 to 2,620 s each on 4 vCPUs (AMD EPYC).", "tighter r²SCAN+rVV10 relaxations of the phases in our DFT code, 5 runs (95 atoms): 101 to 176 s each on 8 vCPUs (AMD EPYC, Intel Xeon).", "one phase's r²SCAN+rVV10 relaxations in our DFT code as a clamped film, with starts and steps from PET-MAD, 6 runs (95 atoms): 125 to 507 s each on 8 vCPUs (AMD EPYC, Intel Xeon).", "r²SCAN+rVV10 single points in our DFT code, with a search for lower electronic states and Bader charges (95 atoms): 4,815 s on 8 vCPUs (Intel Xeon).", "the phases, bands and saddle relaxed again in r²SCAN, in our DFT code, with steps from PET-MAD (95 atoms): 8,678 s on 8 vCPUs (Intel Xeon).", "tighter r²SCAN relaxations of the phases in our DFT code (95 atoms): 308 s on 8 vCPUs (Intel Xeon).", "r²SCAN single points in our DFT code, with a search for lower electronic states (95 atoms): 1,091 s on 8 vCPUs (Intel Xeon).", "the phases, bands and saddle relaxed again in PBEsol, in our DFT code, with steps from PET-MAD (95 atoms): 2,084 s on 8 vCPUs (AMD EPYC).", "tighter PBEsol relaxations of the phases in our DFT code (95 atoms): 172 s on 8 vCPUs (AMD EPYC).", "PBEsol single points in our DFT code, with a search for lower electronic states (95 atoms): 202 s on 8 vCPUs (Intel Xeon).", "the phases, bands and saddle relaxed again in LDA, in our DFT code, with steps from PET-MAD (95 atoms): 6,169 s on 8 vCPUs (Intel Xeon).", "tighter LDA relaxations of the phases in our DFT code (95 atoms): 173 s on 8 vCPUs (AMD EPYC).", "LDA single points in our DFT code, with a search for lower electronic states (95 atoms): 90 s on 8 vCPUs (AMD EPYC).", "HSE06 single points in our DFT code, with a search for lower electronic states (95 atoms): 2,302 s on 16 vCPUs (AMD EPYC).", "HSE06 single points in our DFT code, with a search for lower electronic states, 2 runs (95 atoms): 14 to 59 s each on one H100."]}